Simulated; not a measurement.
{"formula": "CsZn2HP2O8", "space_group": "Cmce", "property": "Seebeck coefficient against doping and temperature", "of": {"carriers": "electrons"}, "method": {"name": "Boltzmann equation at a constant relaxation time, on r²SCAN's bands with spin–orbit coupling", "program": "The DFT code and BoltzTraP2 26.3.1", "known_error": "In our only tests with gaps over 1 eV in r²SCAN, on three oxides and TiCoSb, whose gaps reach 2.2 eV, it fell short of all 14 measured coefficients, typically by a third."}, "notes": ["BoltzTraP2 interpolated the bands from 89 k-points that symmetry leaves distinct, and misses further points near the edges by about 1 meV.", "Each mass is that of one parabolic band with as many electrons and the same conductivity or Seebeck coefficient.", "The values without an axis are for grains of all orientations side by side.", "While one sign of carrier conducts, the coefficient depends on how the relaxation time changes with energy, and not on its length. The second set of values has scattering in proportion to the density of states, which in doped crystals missed measurements by more, nearly always falling short, and sometimes had the wrong sign.", "The highest power factor is sought among the dopings of 10¹⁷ to 10²¹ per cm³ that give the coefficient the carriers' own sign, and leave the Fermi level within 0.5 eV of the gap.", "Doping only moves the Fermi level in the static crystal's bands, which is crude at 10²¹ per cm³. Phonon drag and polarons are left out, and whether the crystal can be so doped or so heated isn't calculated.", "The remaining notes are on the crystal's structure and ground state.", "The gap in r²SCAN is typically 20 to 30% too narrow, by our tests."], "caution": "Some of these results are doubtful; see the notes after them.", "structure": {"cell": {"a": 6.572, "b": 15.94, "c": 7.806}, "sites": [["Cs", "4a", 0, 0, 0], ["Zn", "8e", 0.25, 0.2325, 0.25], ["H", "4b", 0.5, 0, 0], ["P", "8f", 0, 0.1426, 0.5416], ["O", "8f", 0, 0.0522, 0.611], ["O", "8f", 0, 0.203, 0.7016], ["O", "16g", 0.1946, 0.1585, 0.4397]], "relaxed_in": "r²SCAN", "starting_structure": "a calculated one from the Materials Project"}, "values": {"net_doping_per_cm3": [1e+18, 1e+19, 1e+20, 1e+21], "seebeck_coefficient_microvolt_per_K": {"300 K": [-408, -217, -71, null], "600 K": [-499, -303, -128, null], "900 K": [-552, -356, -171, null]}, "seebeck_coefficient_with_scattering_by_density_of_states_microvolt_per_K": {"300 K": [-358, -173, -45, null], "600 K": [-449, -255, -88, null], "900 K": [-500, -304, -123, null]}, "seebeck_coefficient_by_axis_microvolt_per_K": {"a": {"300 K": [-409, -218, -72, null], "600 K": [-501, -305, -131, null], "900 K": [-557, -360, -176, null]}, "b": {"300 K": [-407, -216, -69, null], "600 K": [-495, -299, -122, null], "900 K": [-544, -346, -159, null]}, "c": {"300 K": [-409, -218, -72, null], "600 K": [-500, -304, -129, null], "900 K": [-555, -358, -174, null]}}, "conductivity_over_relaxation_time_1e18_per_ohm_m_s": {"300 K": [0.054, 0.53, 5.1, null], "600 K": [0.052, 0.52, 5.0, null], "900 K": [0.05, 0.5, 4.8, null]}, "conductivity_over_relaxation_time_by_axis_1e18_per_ohm_m_s": {"a": {"300 K": [0.057, 0.57, 5.5, null], "600 K": [0.056, 0.56, 5.4, null], "900 K": [0.054, 0.54, 5.3, null]}, "b": {"300 K": [0.047, 0.47, 4.4, null], "600 K": [0.045, 0.44, 4.2, null], "900 K": [0.042, 0.42, 3.9, null]}, "c": {"300 K": [0.056, 0.56, 5.4, null], "600 K": [0.055, 0.55, 5.3, null], "900 K": [0.053, 0.53, 5.2, null]}}, "fermi_level_above_the_conduction_band_bottom_eV": {"300 K": [-0.06, 0.01, 0.14, null], "600 K": [-0.17, -0.04, 0.13, null], "900 K": [-0.31, -0.12, 0.1, null]}, "conductivity_mass_in_electron_masses": {"300 K": [0.53, 0.53, 0.55, null], "600 K": [0.54, 0.55, 0.57, null], "900 K": [0.57, 0.57, 0.59, null]}, "seebeck_mass_in_electron_masses": {"300 K": [0.52, 0.52, 0.53, null], "600 K": [0.52, 0.52, 0.53, null], "900 K": [0.53, 0.53, 0.53, null]}, "highest_power_factor_over_relaxation_time_1e10_W_per_m_K2_s": {"300 K": 3.0, "600 K": 8.2, "900 K": 14}, "doping_at_that_power_factor_per_cm3": {"300 K": 3e+19, "600 K": 9e+19, "900 K": 2e+20}, "seebeck_coefficient_at_that_power_factor_microvolt_per_K": {"300 K": -129, "600 K": -135, "900 K": -141}, "gap_of_these_bands_eV": 4.71}, "ground_state": {"method": "r²SCAN", "program": "dft", "energy_above_hull_meV_per_atom": 0, "magnetic_order": "none"}, "notes_on_the_results": {"notes": ["The bands have a gap of 4.71 eV, against a gap of 4.71 eV without spin–orbit coupling.", "Within 0.3 eV of their bottom, the conduction bands have minima at Γ (one valley).", "A null Seebeck coefficient at one doping is where the Fermi level would lie over 0.5 eV beyond the gap, which wasn't calculated."]}, "run_times": {"this_property": ["r²SCAN+SOC single point with band energies, 3 runs (28 atoms, 24 k-points): from 24 s (bands at 24 k-points) to 60 s (bands at 62 k-points) on 16 vCPUs, summing to 1.8 min.", "BoltzTraP2, band interpolation and Boltzmann transport (28 atoms, 17 bands, 89 irreducible k-points): 3 s on 4 vCPUs (AMD EPYC).", "BoltzTraP2, band interpolation and search for valleys (28 atoms, 17 bands, 89 irreducible k-points): 2 s on 4 vCPUs (AMD EPYC).", "Together these used 30 vCPU-minutes."]}}